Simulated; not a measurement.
{"formula": "YAgMo2O8", "space_group": "I-4m2", "property": "Bader charges", "method": {"name": "r²SCAN, with Bader's analysis of the density", "program": "our DFT code", "known_error": "In our tests on over 100 crystals, our DFT code's and VASP's mean charges of an element differed by 0.01 e in the median, and by about 0.3 e at most, in perchlorates, where our DFT code's match a calculation with all the electrons."}, "notes": ["Sites are numbered by element in the order of the structure's list, and are given only where an element's atoms differ by 0.05 e or more.", "A Bader charge is not an oxidation state: in a salt it's usually smaller, and in an alloy it also counts how the atoms share the space.", "Our own script averages the atoms' charges, and gives any maximum of the density on a bond between two like atoms of a non-metal or metalloid to those atoms.", "The remaining notes are on the crystal's structure and ground state.", "r²SCAN puts Cu's and Ag's filled d levels too high, so such a compound's gap is typically 0.8 to 1.5 eV too narrow, and can close."], "values": {"mean_charges_e": {"Ag": 0.8, "Y": 2.34, "Mo": 2.7, "O": -1.07}, "charges_of_unlike_sites_e": {"Mo1": 2.74, "Mo2": 2.65}, "mean_basin_volumes_Å3": {"Ag": 16.8, "Y": 12.4, "Mo": 10.9, "O": 15.7}}, "structure": {"cell": {"a": 7.357, "c": 6.527}, "sites": [["Ag", "2a", 0, 0, 0], ["Y", "2c", 0, 0.5, 0.25], ["Mo", "2b", 0, 0, 0.5], ["Mo", "2d", 0, 0.5, 0.75], ["O", "8i", 0.1991, 0, 0.6514], ["O", "8i", 0.3175, 0, 0.0729]], "relaxed_in": "r²SCAN", "starting_structure": "a calculated one from the Alexandria database"}, "ground_state": {"method": "r²SCAN", "program": "our DFT code", "energy_above_hull_meV_per_atom": 39, "magnetic_order": "none"}, "notes_on_the_results": {"notes": ["The remaining notes are on the crystal's structure and ground state.", "The crystal lies 39 meV per atom above another structure of this formula, one built by analogy with a form of YAgW₂O₈, in space group C2/m."]}, "run_times": {"this_property": ["Our DFT code, r²SCAN single point with Bader charges (12 atoms, 6×6×6 k-mesh): 14 s on 4 vCPUs (AMD EPYC)."]}}